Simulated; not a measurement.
{"formula": "CsYCdSe3", "space_group": "Cmcm", "property": "relaxed structure and ground state", "method": {"name": "r²SCAN", "program": "dft", "in_general": "The crystal is relaxed with density functional theory in a plane-wave PAW code, using r²SCAN, a meta-GGA functional, with spin. DFT starts from a learned potential's guess (PET-MAD or PET-OMat) where that lies near the starting structure, and from the starting structure too where the guess goes far. A few collinear magnetic orders are tried wherever a moment survives, and the relaxation keeps the starting symmetry unless such an order lowers it. All this is at 0 K, for perfectly ordered crystals, without zero-point energy, spin–orbit coupling, a Hubbard U or long-range dispersion forces."}, "values": {"volume_Å3_per_atom": 32.1, "density_g_per_cm3": 4.92, "formation_energy_eV_per_atom": -1.613, "cohesive_energy_eV_per_atom": 3.86, "band_gap_eV": 2.7, "least_direct_gap_eV": 2.7, "magnetic_order": "none"}, "structure": {"cell": {"a": 4.277, "b": 16.127, "c": 11.17}, "sites": [["Cs", "4c", 0, 0.2569, 0.25], ["Y", "4a", 0, 0, 0], ["Cd", "4c", 0, 0.5416, 0.25], ["Se", "4c", 0, 0.9414, 0.25], ["Se", "8f", 0, 0.3818, 0.5455]], "relaxed_in": "r²SCAN", "starting_structure": "a measured one from the Crystallography Open Database", "before_relaxation": {"space_group": "Cmcm", "cell": {"a": 4.239, "b": 15.819, "c": 11.064}, "sites": [["Cs", "4c", 0, 0.2576, 0.25], ["Y", "4a", 0, 0, 0], ["Cd", "4c", 0, 0.5423, 0.25], ["Se", "4c", 0, 0.9408, 0.25], ["Se", "8f", 0, 0.3796, 0.5451]]}}, "measured": ["Measured at 153 K: a = 4.239 Å, b = 15.819 Å and c = 11.064 Å (Mitchell et al., Inorganic Chemistry, 2003; COD 4313788). The relaxed volume is 3.9% larger. In the measured cell, the relaxed fractional coordinates put every atom within 0.04 Å of its measured place."], "notes_on_the_results": {"notes": ["Relaxed CsYCdSe₃: space group Cmcm, 12 atoms in the primitive cell, 32.10 Å³ per atom, 4.92 g/cm³", "Neighbours: Cs has 8 Se (2 at 3.66, 4 at 3.85 and 2 at 3.87 Å). Y has 6 Se (4 at 2.91 and 2 at 2.95 Å) [YSe₆ octahedron, angles 85 to 95°]. Cd has 4 Se (2 at 2.60 and 2 at 2.68 Å) [CdSe₄ tetrahedron, angles 106 to 123°]. Se1 has 2 Cd at 2.68 Å (106° apart), 2 Y at 2.95 Å and 2 Cs at 3.66 Å. Se2 has 1 Cd at 2.60 Å, 2 Y at 2.91 Å and 3 Cs (2 at 3.85 and 1 at 3.87 Å). The shortest Y–Cd distance is 3.58 Å.", "Formation energy: −1.613 eV per atom, from bcc Cs (space group Im-3m), hcp Y (space group P6_3/mmc, ferromagnetic in r²SCAN, unlike the real metal; the moments lower it by about 40 meV per atom), hcp Cd (space group P6_3/mmc) and trigonal Se (space group P3_121).", "Magnetism: no moments survive from a start with parallel spins.", "Band gap (r²SCAN): 2.70 eV, direct, at Γ."]}, "run_times": {"this_calculation": ["r²SCAN single point, 2 runs (12 atoms): 16 s (24 k-points, spin-polarised) and 17 s (120 k-points) on 4 vCPUs (AMD EPYC).", "r²SCAN relaxation (12 atoms, 24 k-points, 4 steps): 13 s on 4 vCPUs (AMD EPYC).", "r²SCAN single point with band energies (12 atoms, 24 k-points, bands at 49 k-points): 16 s on 16 vCPUs (AMD EPYC).", "r²SCAN single point with band energies (12 atoms, 24 k-points, bands at 4 k-points): 12 s on 4 vCPUs (AMD EPYC).", "Together these used 8.1 vCPU-minutes."]}}